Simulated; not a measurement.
{"formula": "Ac4Rh3", "space_group": "C2/m", "property": "plasma frequency and Fermi velocity", "method": {"name": "r²SCAN", "program": "The DFT code and BoltzTraP2 26.3.1", "known_error": "In our tests on 28 metals, its plasma frequencies missed the measured ones by 13% in the median and were mostly too high, most of all in the magnets Fe and FeSn, at 1.7 and 2.6 times the measured."}, "notes": ["BoltzTraP2 interpolated the bands from 770 irreducible k-points. The sums over the Fermi surface are at 300 K, without spin–orbit coupling. The plasma frequency is Drude's, unscreened. All electrons are taken to have one mean free path λ, which isn't calculated. Correlations that make electrons heavier are left out."], "structure": {"cell": {"a": 15.157, "b": 4.452, "c": 7.505, "beta": 119.49}, "sites": [["Ac", "4i", 0.134, 0, 0.7998], ["Ac", "4i", 0.3755, 0, 0.7071], ["Rh", "2a", 0, 0, 0], ["Rh", "4i", 0.2396, 0, 0.24]], "relaxed_in": "r²SCAN", "starting_structure": "a calculated one from the Alexandria database"}, "values": {"plasma_frequency_eV": 3.23, "rms_fermi_velocity_1e5_m_per_s": 4.66, "resistivity_times_mean_free_path_1e-16_ohm_m2": 23.3, "lowest_plasma_frequency_eV": 2.92, "highest_plasma_frequency_eV": 3.5, "resistivity_times_mean_free_path_along_best_axis_1e-16_ohm_m2": 20.7, "resistivity_times_mean_free_path_along_worst_axis_1e-16_ohm_m2": 27.8}, "ground_state": {"method": "r²SCAN", "program": "dft", "energy_above_hull_meV_per_atom": 7, "magnetic_order": "none"}, "notes_on_the_results": {"notes": ["The plasma frequency is 3.50 eV along b, 3.26 at 10° from the normal to the ab plane and 2.92 at 10° from a, with a root mean square of 3.23. On their own k-mesh, these sums have 0.58 states per eV and atom at the Fermi level.", "The resistivity times λ is 20.7 × 10⁻¹⁶ Ω m² along b, 22.5 at 10° from the normal to the ab plane and 27.8 at 10° from a, with a harmonic mean of 23.3.", "The remaining notes are on the crystal's structure and ground state.", "An estimate puts this formula's other structure higher. It rests on a stored DFT result in the DFT code's r²SCAN+rVV10, shifted by a fit to the scale of the DFT code's r²SCAN. Only the shift depends on a structure that a learned potential relaxed."]}, "run_times": {"this_property": ["r²SCAN single point with band energies, 5 runs (7 atoms, 225 k-points): from 14 s (bands at 95 k-points) to 50 s (bands at 320 k-points) on 16 vCPUs, summing to 3.2 min.", "BoltzTraP2, band interpolation and Boltzmann transport, 3 runs (7 atoms, 4 bands): from 3 s (95 irreducible k-points) to 4 s (770 irreducible k-points) on 4 vCPUs (AMD EPYC), summing to 11 s.", "Together these used 52 vCPU-minutes."]}}